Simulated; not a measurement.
{"formula": "AgNi2S3", "space_group": "P-3m1", "property": "plasma frequency and Fermi velocity", "method": {"name": "r²SCAN", "program": "The DFT code and BoltzTraP2 26.3.1", "known_error": "In our tests on 28 metals, its plasma frequencies missed the measured ones by 13% in the median and were mostly too high, most of all in the magnets Fe and FeSn, at 1.7 and 2.6 times the measured."}, "notes": ["BoltzTraP2 interpolated the bands from 968 irreducible k-points. The sums over the Fermi surface are at 300 K, without spin–orbit coupling. The plasma frequency is Drude's, unscreened. All electrons are taken to have one mean free path λ, which isn't calculated. Correlations that make electrons heavier are left out.", "The remaining notes are on the crystal's structure and ground state.", "r²SCAN puts Cu's and Ag's filled d levels too high, so such a compound's gap is typically 0.6 to 1.1 eV too narrow, and can close."], "caution": "Some of these results are doubtful; see the notes after them.", "structure": {"cell": {"a": 6.632, "c": 5.128}, "sites": [["Ag", "2d", "1/3", "2/3", 0.3742], ["Ni", "1a", 0, 0, 0], ["Ni", "3e", 0.5, 0, 0], ["S", "6i", 0.1735, 0.8265, 0.7827]], "relaxed_in": "r²SCAN", "starting_structure": "a calculated one from the Alexandria database"}, "values": {"plasma_frequency_eV": 0.6, "rms_fermi_velocity_1e5_m_per_s": 2.37, "resistivity_times_mean_free_path_1e-16_ohm_m2": 358, "lowest_plasma_frequency_eV": 0.37, "highest_plasma_frequency_eV": 0.68, "resistivity_times_mean_free_path_along_best_axis_1e-16_ohm_m2": 285, "resistivity_times_mean_free_path_along_worst_axis_1e-16_ohm_m2": 744}, "ground_state": {"method": "r²SCAN", "program": "dft", "energy_above_hull_meV_per_atom": 31, "magnetic_order": "none"}, "notes_on_the_results": {"notes": ["The plasma frequency is 0.68 eV in the ab plane and 0.37 along c, with a root mean square of 0.60. On their own k-mesh, these sums have 0.040 states per eV and atom at the Fermi level.", "The resistivity times λ is 285 × 10⁻¹⁶ Ω m² in the ab plane and 744 along c, with a harmonic mean of 358.", "In this method it has few carriers, whose number rests on a slight overlap of the bands, so these figures are only rough."]}, "run_times": {"this_property": ["r²SCAN single point with band energies (12 atoms, 252 k-points, bands at 53 k-points): 22 s on 4 vCPUs (AMD EPYC).", "r²SCAN single point with band energies, 6 runs (12 atoms, 252 k-points): from 10 s (bands at 146 k-points) to 26 s (bands at 968 k-points) on 16 vCPUs (AMD EPYC), summing to 1.9 min.", "BoltzTraP2, band interpolation and Boltzmann transport, 4 runs (12 atoms): from 3 s (4 bands, 53 irreducible k-points) to 6 s (4 bands, 968 irreducible k-points) on 4 vCPUs (Intel Xeon), summing to 15 s.", "Together these used 33 vCPU-minutes."]}}